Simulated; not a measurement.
{"formula": "Co4Ni4Pt5", "space_group": "I4/m", "property": "electric field gradients and quadrupole couplings", "method": {"name": "r²SCAN", "program": "our DFT code", "known_error": "In our tests on 74 crystals, none a known magnet or with a U, 83 quadrupole couplings lay typically 10% from the measured ones, but small ones can be far off, and in four salts with nearly degenerate d orbitals Fe's Mössbauer splittings were mostly 1.6 to 3 times too large."}, "notes": ["The gradients are for atoms at rest. Vzz is the tensor's principal value of largest size. A coupling is the size of eQVzz/h, for the isotope's tabulated quadrupole moment Q (Stone, IAEA, INDC(NDS)-0833, 2021). A site's number counts its element's sites in the structure's order. The gradients are calculated with harder PAW data than usual, which can change the gradients at elements other than Pt by about a tenth.", "Spin–orbit coupling is left out, which can move the gradients at and beside Pt. In our tests it moved some heavy elements' by next to nothing, and Bi's in Bi₂Se₃ by over half.", "The gradient at Ni is less sure than the known error says. In our repeats of gradients over 0.3 × 10²¹ V/m² that passed our other checks, our DFT code's and VASP's sizes differed by over a quarter at 17 of 48 sites of Ni and 12 of 44 of Ir, against 4% of all others.", "The gradients are those of the magnetic state, whose order, uneven filling of the orbitals or slight distortion can give a site a gradient or an asymmetry that the structure's symmetry forbids. Where it makes a site's atoms differ, the largest is given. An NQR line leaves out the hyperfine field of that order, which would split it.", "The remaining notes are on the crystal's structure and ground state.", "r²SCAN puts the magnetic metals Cr, Fe and Co too low in energy beside many of their compounds, so one that has been made can seem unstable, most of all where that element is among its competing phases.", "r²SCAN can give a metal moments that are too large, or that the real one lacks, and can choose the wrong order."], "caution": "Some of these results are doubtful; see the notes after them.", "structure": {"cell": {"a": 9.418, "c": 3.726}, "sites": [["Co", "8h", 0.1618, 0.2344, 0], ["Ni", "8h", 0.0689, 0.6127, 0], ["Pt", "2a", 0, 0, 0], ["Pt", "8h", 0.293, 0.4643, 0]], "relaxed_in": "r²SCAN", "starting_structure": "a calculated one from the Alexandria database"}, "values": {"sites": {"Co": {"Vzz_1e21_V_per_m2": 2.43, "asymmetry": 0.9, "isotope": "59Co", "quadrupole_coupling_size_MHz": 24.6, "highest_NQR_line_MHz": 4.82}, "Ni": {"Vzz_1e21_V_per_m2": 2.07, "asymmetry": 0.24, "isotope": "61Ni", "quadrupole_coupling_size_MHz": 8.12, "highest_NQR_line_MHz": 4.1}}}, "ground_state": {"method": "r²SCAN", "program": "our DFT code", "energy_above_hull_meV_per_atom": 46, "magnetic_order": "ferromagnetic"}, "notes_on_the_results": {"notes": ["By Löwdin's projections, Pt1's d orbitals hold 9.02 electrons, and dxy + dx²−y² − (dxz + dyz)/2 − dz² is +0.02, with z along the axis of Vzz; Pt2's d orbitals hold 9.04 electrons, and dxy + dx²−y² − (dxz + dyz)/2 − dz² is +0.01, with z along the axis of Vzz. These counts move charge from anions to cations, so they compare only between sites with like neighbours, and to about 0.03 electron. A positive imbalance makes Vzz more positive, but uneven p orbitals, which aren't counted, often outweigh it.", "The gradient at Pt1 and Pt2 is what is left of large parts that cancel. In our repeats of gradients over 0.3 × 10²¹ V/m² that passed our other checks, our DFT code's and VASP's sizes differed by over a quarter at 3 of 36 sites of Pd and 12 of 55 of Pt.", "At Co and Ni, a coarser mesh of k-points may change the gradient by up to a quarter, or by 0.04 × 10²¹ V/m² where it is small.", "Where the asymmetry is near 1, Vzz's sign and axis say little."]}, "run_times": {"this_property": ["Our DFT code, r²SCAN single point with electric field gradients, 2 runs (13 atoms, spin-polarised, 800 eV cutoff): 2.2 min (648 k-points) and 5.0 min (1,296 k-points) on 16 vCPUs (Intel Xeon).", "Our DFT code, r²SCAN single point (13 atoms, 648 k-points, spin-polarised): 1.7 min on 16 vCPUs (Intel Xeon).", "Together these used 2.4 vCPU-hours."]}}